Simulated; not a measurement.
{"formula": "NaPaCl5", "space_group": "C2/c", "property": "magnetic ground state among collinear orders", "method": {"name": "r²SCAN+rVV10", "program": "dft", "known_error": "On compounds of Ce, Yb and the actinides in our tests, it told rightly whether a magnet has a net moment or is an antiferromagnet in 29 of 41, and gave moments to 30 of 43 that have no magnetic order. Its competing phases and elements may have used any of our builds. Put on one zero, their energies agreed within 0.13 meV per atom in nine of ten, but about one magnetic run in fifty ended in another state."}, "notes": ["The moments are spins alone, and a site's is that within a sphere whose radius is about 0.4 of its atom's shortest bond.", "The values with spin–orbit coupling rest on a further run, with no atom moved and the spins started along c. All the others leave it out.", "Few compounds of Pa have been made, so a missing competing phase is likelier than usual.", "A partly filled 5f shell has several states in r²SCAN, and a calculation can end in one that is up to 0.1 eV per atom above the lowest, with another gap and another ranking of the magnetic orders.", "The moments on protactinium are the spins alone, without the orbital moment, which opposes the spin and is usually as large or larger. The real moments on protactinium, and their order, may be quite different, or they may vanish.", "r²SCAN puts the filled 5f levels of protactinium too high and the empty ones too low, so the real gap may be much wider than r²SCAN's, as it was by 1.5 to 2 eV in our tests of three dioxides.", "With spin–orbit coupling a gap in r²SCAN+rVV10 is usually too narrow, so it needn't be nearer the real one than the gap without."], "caution": "Some of these results are doubtful; see the notes after them.", "structure": {"cell": {"a": 11.465, "b": 8.058, "c": 10.402, "beta": 116.22}, "sites": [["Na", "4e", 0, 0.4808, 0.25], ["Pa", "4a", 0, 0, 0], ["Cl", "4e", 0, 0.1129, 0.25], ["Cl", "8f", 0.0729, 0.2998, 0.9731], ["Cl", "8f", 0.2397, 0.0935, 0.6446]], "relaxed_in": "r²SCAN+rVV10", "starting_structure": "a calculated one from the Alexandria database"}, "values": {"magnetic_order": "antiferromagnetic", "kind_of_order_is_decided_in_this_method": false, "net_moment_μB_per_formula_unit": 0.0, "site_moments_μB": {"Pa": [0.92, -0.92]}, "with_spin_orbit": {"sizes_of_spin_moments_μB": {"Pa": 0.85}}, "without_it_on_the_same_k_points": {"sizes_of_spin_moments_μB": {"Pa": 0.92}}, "list_of_orders": [{"order": "the ground state's order (spins opposed in all of the Pa–Pa pairs at 5.20 Å and none at 7.01 Å)", "energy_meV_per_magnetic_atom": -0.1}, {"order": "spins opposed in all of the Pa–Pa pairs at 5.20 Å and all at 7.01 Å", "energy_meV_per_magnetic_atom": -0.1}, {"order": "spins opposed in half of the Pa–Pa pairs at 5.20 Å and none at 7.01 Å", "energy_meV_per_magnetic_atom": -0.1}, {"order": "spins opposed in half of the Pa–Pa pairs at 5.20 Å and all at 7.01 Å", "energy_meV_per_magnetic_atom": -0.1}, {"order": "parallel spins", "energy_meV_per_magnetic_atom": 0}]}, "ground_state": {"method": "r²SCAN+rVV10", "program": "dft", "energy_above_hull_meV_per_atom": 72}, "notes_on_the_results": {"notes": ["By their coarse meshes of k-points, the list's energies can be several meV off.", "The lowest orders that were compared lie within 1 meV per magnetic atom of each other, so in this method the crystal would order only below about 10 K, if at all, unless other pairs of spins couple more strongly.", "The magnetic order is undecided, since the lowest states are too close to rank with confidence. One of them has a net moment of 1.0 μB per formula unit, and the values are for another. Spins are opposed in all of the Pa–Pa pairs at 5.20 Å and in none at 7.01 Å. The spins form alternating (001) layers, 4.7 Å apart. The pairs that Cl bridges at over 140° are Pa–Cl–Pa at 5.20 Å (141°), all opposed.", "This is the lowest state found from eight collinear starts. The list's distances and energies, per Pa, are from rougher runs with fewer k-points, on the structure relaxed from parallel spins. With the full k-points, and relaxed only where that promised a gain, this state lies 0.2 meV per Pa below parallel spins. Relaxing this order promised next to no gain, so its structure is the one to which the parallel start relaxed. The gap depends on the order: in r²SCAN+rVV10 and on the same k-points, another state, with a net moment of 1.0 μB per formula unit, has a gap that is 0.12 eV narrower. The list leaves out further states, from 0.0 up."]}}